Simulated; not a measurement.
{"formula": "C14H12O6S3", "space_group": "C2/c", "property": "orbital make-up of the electronic states", "method": {"name": "r²SCAN+rVV10, with Löwdin's projections of the states", "program": "our DFT code", "known_error": "In our tests on 61 crystals, our DFT code and VASP agreed within 0.05 eV on a centre and 1 point on a share nine times in ten, but another choice of orbitals often changes a share by 10 to 60% of itself, and typically moves a centre by 0.1 eV, or by 0.3 for an early metal's d and 0.7 for a metal's p."}, "notes": ["Our DFT code projects the states on free atoms' orbitals, made orthogonal by Löwdin's method, and our own script averages over energy, so counts and shares are approximate.", "A shell's centre is the mean energy of the middle 80% of its filled states, over all its element's atoms, and its marks are the means around their 10% and 90% points. Its count includes its share of the bonds, so a formally empty shell has one too.", "Energies are from the valence-band top, and states are counted down to −12 eV. A shell may have gaps between its marks, so its centre is a mean and needn't be a level. Weight in a distant band can pull a mark far out, and the centre too.", "The shares of the highest filled and the lowest empty state are means over any states that are degenerate with them. Those within 0.3 eV can differ, since a flatter band nearby can outweigh that state.", "The rest of the states lies in shells that aren't named, such as most elements' outer s, or in no orbital, as between the atoms."], "caution": "Some of these results are doubtful; see the notes after them.", "values": {"filled_shells": {"C 2p": {"electrons_per_atom": 2.6, "centre_eV": -5.26, "lower_mark_eV": -9.2, "upper_mark_eV": -1.8}, "H 1s": {"electrons_per_atom": 0.7, "centre_eV": -5.39, "lower_mark_eV": -10.1, "upper_mark_eV": -2.7}, "O 2p": {"electrons_per_atom": 4.5, "centre_eV": -4.08, "lower_mark_eV": -7.9, "upper_mark_eV": -1.5}, "S 3p": {"electrons_per_atom": 3.0, "centre_eV": -4.7, "lower_mark_eV": -8.7, "upper_mark_eV": -1.5}}, "shares_within_0.3_eV_of_the_valence_band_top_percent": {"C 2p": 83, "O 2p": 12, "S 3p": 4, "the rest": 1}, "shares_within_0.3_eV_of_the_conduction_band_bottom_percent": {"C 2p": 58, "S 3p": 26, "O 2p": 13, "the rest": 3}, "shares_of_the_highest_filled_state_percent": {"C 2p": 82, "O 2p": 11, "S 3p": 5, "the rest": 1}, "shares_of_the_lowest_empty_state_percent": {"C 2p": 55, "S 3p": 30, "O 2p": 11, "the rest": 4}}, "structure": {"cell": {"a": 24.774, "b": 7.072, "c": 8.529, "beta": 103.97}, "sites": [["C", "8f", 0.0235, 0.019, 0.3183], ["C", "8f", 0.0408, 0.1988, 0.3739], ["C", "8f", 0.0874, 0.2005, 0.504], ["C", "8f", 0.105, 0.0178, 0.5467], ["C", "8f", 0.1519, 0.0356, 0.1797], ["C", "8f", 0.1922, 0.4955, 0.3546], ["C", "8f", 0.1989, 0.2862, 0.3369], ["H", "8f", 0.1071, 0.3241, 0.5677], ["H", "8f", 0.1521, 0.4699, 0.8793], ["H", "8f", 0.1952, 0.4304, 0.7451], ["H", "8f", 0.1958, 0.2072, 0.4443], ["H", "8f", 0.2251, 0.4509, 0.954], ["H", "8f", 0.2383, 0.2516, 0.3081], ["O", "8f", 0.0352, 0.4807, 0.1698], ["O", "8f", 0.1543, 0.2225, 0.2034], ["O", "8f", 0.1841, 0.0776, 0.7592], ["S", "4e", 0, 0.3746, 0.25], ["S", "8f", 0.0644, 0.1516, 0.9268]], "relaxed_in": "r²SCAN+rVV10", "starting_structure": "a measured one from the Crystallography Open Database"}, "ground_state": {"method": "r²SCAN+rVV10", "program": "our DFT code", "energy_above_hull_meV_per_atom": 260, "magnetic_order": "none"}, "notes_on_the_results": {"notes": ["What a shell has below the lowest energy that is counted, as in the 2s bands of N, O and F, is left out, so its count can be short. That limit may run through a band here, so the marks and centres of H 1s may depend on it.", "The remaining notes are on the crystal's structure and ground state.", "In our tests on crystals of molecules, so narrow a gap in r²SCAN+rVV10 was typically 25 to 40% narrower than HSE06's, which may itself be too narrow."]}, "run_times": {"this_property": ["Our DFT code, r²SCAN+rVV10 single point with density of states (70 atoms, 48 k-points, 448-point k-mesh for the density of states): 4.6 min on 16 vCPUs (Intel Xeon)."]}}